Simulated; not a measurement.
{"series": "Ru(CO)2* → Ru(CO)* + CO* on Ru(0001)", "what_changes": "the layer that covers the face", "about": "These values are gathered from the members' own records, and the series may have further members that aren't given here. A pair of members is compared in the methods that have both. The methods disagree on it if two put it in opposite orders, each by more than any stated margin, and it's otherwise too close to tell if one is within that margin. Signs are counted likewise. A percentage is null where the mean size is within the margin. Agreement between methods doesn't show that they're right.", "quantities": [{"quantity": "the top above the reactants, in eV", "methods_and_checks": ["Plane-wave PAW DFT. rev-vdW-DF2 made the structures and vibrations, from starts that learned potentials proposed, and r²SCAN+rVV10, optB88-vdW and RPBE are single points on those structures. optB88-vdW is close kin to rev-vdW-DF2, so their agreement shows little. RPBE has no dispersion, so it binds large fragments too weakly, to the slab and to each other. A star marks what is adsorbed. Energies are electronic, with no zero-point energy unless they say so. PET-MAD ran with D3 dispersion. A covered cell keeps its whole layer, and no barrier to getting through that is counted. Against 15 barriers of small molecules on Ru, Rh, Ir and NiAl, derived from measurements (three are those of functionals that match molecular beams, one of them RPBE), the mean absolute error was 0.41 eV (46% of the mean size) in rev-vdW-DF2, 0.50 (55%) in r²SCAN+rVV10, 0.35 (39%) in optB88-vdW and 0.16 (18%) in RPBE. On average rev-vdW-DF2 put the 7 from the gas 0.56 eV (77%) too low, the 5 splittings on the surface 0.29 eV (31%) too low and the 3 recombinations 0.28 eV (22%) too high. In rev-vdW-DF2, 29 differences between them of over 0.2 eV (0.87 on average) were 58% off, and 86% had the right sign. So rev-vdW-DF2 missed our pass mark (0.2 eV and 25%, with differences under 50% off and 85% right in sign). RPBE met it. Trends between faces are barely tested. No measured case had a halogen, a precursor or a large ligand, or was on Mo or a silicide. That check is of clean faces. Among spectators only two values were checked, water's binding among O on Ru and CO's barrier to burning among O on Rh (with 0.44 of a layer, against the measured 0.5), and the mean absolute error was 0.18 eV (20% of the mean size) in rev-vdW-DF2, 0.33 (37%) in r²SCAN+rVV10, 0.18 (21%) in optB88-vdW and 0.27 (30%) in RPBE. These are too few for a pass."], "members": [{"member": "none", "rev-vdW-DF2": 0.41, "r²SCAN+rVV10": 0.51, "optB88-vdW": 0.33, "RPBE": 0.13}, {"member": "N*, 4 in the cell, or 3.9 a nm²", "note": "Its own record lists doubts.", "rev-vdW-DF2": 0.58, "r²SCAN+rVV10": 0.64, "optB88-vdW": 0.65, "RPBE": 0.79}, {"member": "CO*, 8 in the cell, or 7.9 a nm²", "note": "Its own record lists doubts.", "rev-vdW-DF2": 0.86, "r²SCAN+rVV10": 0.92, "optB88-vdW": 0.99, "RPBE": 1.34}, {"member": "O*, 12 in the cell, or 11.8 a nm²", "note": "Its own record lists doubts.", "rev-vdW-DF2": 0.88, "r²SCAN+rVV10": 0.79, "optB88-vdW": 0.88, "RPBE": 1.0}], "agreement": {"margin": 0.05, "all methods but RPBE": {"on_each_member's_sign": {"agree": 4, "disagree": 0}, "on_each_pair's_order": {"agree": 5, "disagree": 0, "too_close_to_tell": 1}}, "all methods": {"on_each_member's_sign": {"agree": 4, "disagree": 0}, "on_each_pair's_order": {"agree": 5, "disagree": 0, "too_close_to_tell": 1}}, "r²SCAN+rVV10 against rev-vdW-DF2": {"on_each_member's_sign": {"agree": 4, "disagree": 0}, "on_each_pair's_order": {"agree": 5, "disagree": 0, "too_close_to_tell": 1}, "mean_difference": 0.0325, "mean_absolute_difference_as_percent_of_the_mean_size": 11.4, "mean_absolute_difference_in_changes_between_members_as_percent_of_their_mean_size": 33.7}, "optB88-vdW against rev-vdW-DF2": {"on_each_member's_sign": {"agree": 4, "disagree": 0}, "on_each_pair's_order": {"agree": 5, "disagree": 0, "too_close_to_tell": 1}, "mean_difference": 0.03, "mean_absolute_difference_as_percent_of_the_mean_size": 10.3, "mean_absolute_difference_in_changes_between_members_as_percent_of_their_mean_size": 41.4}, "RPBE against rev-vdW-DF2": {"on_each_member's_sign": {"agree": 4, "disagree": 0}, "on_each_pair's_order": {"agree": 5, "disagree": 0, "too_close_to_tell": 1}, "mean_difference": 0.133, "mean_absolute_difference_as_percent_of_the_mean_size": 39.9, "mean_absolute_difference_in_changes_between_members_as_percent_of_their_mean_size": 140.2}}}]}